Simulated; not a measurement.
{"formula": "C9H10BrNO4S", "space_group": "P-1", "property": "effective masses", "method": {"name": "r²SCAN+rVV10 without spin–orbit coupling or phonons, as the bare bands' conductivity masses, averaged over each edge's carriers at 300 K", "program": "The DFT code and BoltzTraP2 26.3.1", "known_error": "We have no test on crystals of molecules or on bands as narrow as its electrons', whose masses depend strongly on the functional, and whose real carriers often hop as small polarons."}, "notes": ["A carrier's mass is the harmonic mean over directions.", "The distance to the next band is the least at one k-point, among the states within 0.1 eV of the edge.", "Values are capped at 50 mₑ. A heavier mass is only rough, and the interpolation's noise can make it far too light.", "Coordinates of k are in the reciprocal axes of the conventional cell.", "The remaining notes are on the crystal's structure and ground state.", "In a crystal of molecules, the gap in r²SCAN+rVV10 was typically 35 to 45% narrower than by G₀W₀ in our tests."], "caution": "Some of these results are doubtful; see the notes after them.", "values": {"electron_mass_mₑ": 6.5, "electron_masses_by_direction_mₑ": {"at 22° from [1−10]": 2.9, "at 16° from [110]": 10, "at 5° from the normal to the ab plane": 39}, "electron_density_of_states_mass_mₑ": 5.9, "effective_density_of_conduction_states_at_300_K_per_cm3": 3.6e+20, "conduction_bottom_at": "zone-boundary point k = (0.5, 0.5, 0.5)", "distance_to_the_next_conduction_band_eV": 0.05, "hole_mass_mₑ": 2.9, "hole_masses_by_direction_mₑ": {"at 5° from [01−1]": 1.1, "at 28° from [1−10]": 6.7, "at 12° from [110]": "over 50"}, "hole_density_of_states_mass_mₑ": 6.9, "effective_density_of_valence_states_at_300_K_per_cm3": 4.5e+20, "valence_top_at": "zone-boundary point k = (0, 0.5, 0)", "distance_to_the_next_valence_band_eV": 0.25}, "structure": {"cell": {"a": 5.954, "b": 6.741, "c": 13.806, "alpha": 85.89, "beta": 80.3, "gamma": 84.91}, "sites": [["C", "2i", 0.0281, 0.1711, 0.1416], ["C", "2i", 0.0599, 0.8433, 0.2208], ["C", "2i", 0.137, 0.0336, 0.2014], ["C", "2i", 0.1226, 0.2125, 0.8194], ["C", "2i", 0.158, 0.8848, 0.8957], ["C", "2i", 0.1853, 0.3301, 0.5612], ["C", "2i", 0.2344, 0.0745, 0.8781], ["C", "2i", 0.299, 0.2287, 0.4702], ["C", "2i", 0.3707, 0.7844, 0.6511], ["H", "2i", 0.0846, 0.3201, 0.1268], ["H", "2i", 0.0824, 0.8566, 0.4353], ["H", "2i", 0.1792, 0.3614, 0.8044], ["H", "2i", 0.1927, 0.4905, 0.5462], ["H", "2i", 0.2773, 0.0755, 0.2343], ["H", "2i", 0.1939, 0.7546, 0.6519], ["H", "2i", 0.2885, 0.2862, 0.6192], ["H", "2i", 0.3791, 0.1144, 0.9086], ["H", "2i", 0.3895, 0.9437, 0.6515], ["H", "2i", 0.436, 0.7064, 0.7138], ["O", "2i", 0.1396, 0.4765, 0.2856], ["O", "2i", 0.2173, 0.1013, 0.4324], ["O", "2i", 0.4173, 0.7247, 0.3002], ["O", "2i", 0.5026, 0.2955, 0.438], ["N", "2i", 0.0509, 0.7211, 0.4137], ["S", "2i", 0.1861, 0.6754, 0.3038], ["Br", "2i", 0.3178, 0.6913, 0.9711]], "relaxed_in": "r²SCAN+rVV10", "starting_structure": "a measured one from the Crystallography Open Database"}, "ground_state": {"method": "r²SCAN+rVV10", "program": "dft", "energy_above_hull_meV_per_atom": 276, "magnetic_order": "none"}, "notes_on_the_results": {"notes": ["Holes, whose edge lies at the zone-boundary point k = (0, 0.5, 0): 1.15 mₑ at 5° from [01−1], 6.71 at 28° from [1−10] and 350 at 12° from [110], with a harmonic mean of 2.95. Their density-of-states mass, with all bands and valleys, is 6.88 mₑ. At the edge's own wavevector, the next band lies 0.56 eV lower. Among the states within 0.1 eV of the edge, that vertical distance falls to about 0.25 eV.", "HSE06 puts the valence top at zone-boundary point k = (0.5, 0, 0.5), so the holes' masses may differ from these.", "The remaining notes are on the crystal's structure and ground state.", "Its volume ends 6% smaller than in the measured structure from which it began. The calculation leaves out thermal and zero-point expansion."]}, "run_times": {"this_property": ["r²SCAN+rVV10 single point with band energies, 6 runs (52 atoms, 24 k-points): from 11 s (bands at 1 k-point) to 55 s (bands at 320 k-points) on 16 vCPUs, summing to 3.3 min.", "BoltzTraP2, band interpolation and Boltzmann transport (52 atoms, 6 bands, 446 irreducible k-points): 5 s on 4 vCPUs (AMD EPYC).", "Together these used 54 vCPU-minutes."]}}